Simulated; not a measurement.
{"step": "CuCl* → Cu* + Cl*", "covered_by": "H*, 28 in the cell, or 19.2 a nm²", "face": "θ-CuAl₂(001)", "about": "Part of a network of reactions for the thermal atomic layer deposition of CuAl2 on itself. The slab was cut from the crystal at rev-vdW-DF2's lattice (a = 6.044, c = 4.870 Å), and is 7.1 Å thick, with its lowest 55% of atoms held and Al outermost. In rev-vdW-DF2 it had the lowest surface energy of 29 endings of 9 low-index faces that aren't polar, each in its smallest cell, at chemical potentials midway between those of the film's equilibria with its two neighbouring solids. In rev-vdW-DF2's tests of this slab with Cl, CO and an adatom, a finer k-mesh than the energies' moved an energy of adsorption by up to 0.07 eV (5.8%), a wider cell (where the site was the same) by 0.02 eV (1.8%), and more held layers by 0.10 eV (8.0%), where the percentages are of those energies' mean size. The film is taken to be this form of the crystal, though it may grow in another, or be amorphous.", "method": "Plane-wave PAW DFT in our DFT code. rev-vdW-DF2 made the structures and vibrations, from starts that learned potentials proposed, and r²SCAN+rVV10, optB88-vdW and RPBE are single points on those structures. optB88-vdW is close kin to rev-vdW-DF2, so their agreement shows little. RPBE has no dispersion, so it binds large fragments too weakly, to the slab and to each other. A star marks what is adsorbed. Energies are electronic, with no zero-point energy unless they say so. PET-MAD ran with D3 dispersion. The slab is Al64Cu24, with its lowest 48 atoms held, in a cell of 1.46 nm² by 22.5 Å, with a dipole correction. Its k-mesh is 3×3 for structures and 3×3 for energies, which are extrapolated from a Gaussian smearing of 0.2 eV. Each energy had a search for lower electronic states. rev-vdW-DF2's also tested for a magnet, and the other methods have spin only where it found one. In a bond or a structure the slab's atoms are marked (s) and the layer's (l), and z is from the slab's highest atom under the layer alone. Atoms count as bonded within 1.22 times the sum of their covalent radii plus 0.1 Å, and hollows of different stacking aren't told apart. Wavenumbers are with the slab held still, so by the reduced mass the stretch of a bond to one of its atoms is too low, by up to about half where that atom is much the lighter. The layer is held still too, so the stretch of a heavy atom's bond to one of its light atoms can be several times too low. The layer's copies are spectators, and whatever the equation names is added to them. Every structure has that same count, which stay whole on the slab but are arranged anew, and its energy is taken against the layer alone, as its own search arranged it, which needn't be the lowest way. What is added can squeeze the spectators into the rest of a small cell, which can cost more than on a wide face at this coverage. Only a metal atom that is added, bare or in a complex, may bond to spectators, and not if one of its ligands is their like. Any other bond to one counts as another species, and so as another step. Whether such a layer would form, or last at a process's temperature, isn't tested here. Each reactant and product is at its lowest found, in a cell of its own with the whole layer. But CuCl* was sought by landing the free molecule, so a lower form may lie behind a barrier. A path may pass through such a form, and the values still count from the given one.", "the_layer_alone_in_rev-vdW-DF2": {"copies_by_their_bonds": {"H to 1 Al": 16, "H to 2 Al": 12}, "copies_under_a_slab_atom": 4}, "search": "The learned potential PET-MAD began 18 scans and 40 guesses with the bonds half made, tried tops in 80 further arrangements of the spectators, and refined the lowest. DFT tried 2 of its lowest paths, and a lower one may exist. Moves between sites, of the spectators too, are taken to be faster than the step.", "known_errors": ["Against 15 barriers of small molecules on Ru, Rh, Ir and NiAl, derived from measurements (three are those of functionals that match molecular beams, one of them RPBE), the mean absolute error was 0.41 eV (46% of the mean size) in rev-vdW-DF2, 0.50 (55%) in r²SCAN+rVV10, 0.35 (39%) in optB88-vdW and 0.16 (18%) in RPBE. On average rev-vdW-DF2 put the 7 from the gas 0.56 eV (77%) too low, the 5 splittings on the surface 0.29 eV (31%) too low and the 3 recombinations 0.28 eV (22%) too high. In rev-vdW-DF2, 29 differences between them of over 0.2 eV (0.87 on average) were 58% off, and 86% had the right sign. So rev-vdW-DF2 missed our pass mark (0.2 eV and 25%, with differences under 50% off and 85% right in sign). RPBE met it. Trends between faces are barely tested. No measured case had a halogen, a precursor or a large ligand, or was on Mo or a silicide.", "In all 26 whole reactions that were checked against tabulated enthalpies (of metal halides, carbonyls and RuO₄), all four methods put the way from the gaseous precursor to the film too far uphill, by a mean 1.6 to 1.9 eV a molecule (47% to 57% of the mean size). Their spread doesn't show this error, and how it's shared among the steps is unknown.", "That check is of clean faces. Among spectators only two values were checked, water's binding among O on Ru and CO's barrier to burning among O on Rh (with 0.44 of a layer, against the measured 0.5), and the mean absolute error was 0.18 eV (20% of the mean size) in rev-vdW-DF2, 0.33 (37%) in r²SCAN+rVV10, 0.18 (21%) in optB88-vdW and 0.27 (30%) in RPBE. These are too few for a pass.", "A lower arrangement may exist. A fragment that is no step's reactant has seldom had such a start.", "Of 161 random states and tops on covered faces, a search twice as long from another seed found one lower by over 0.1 eV for 29 (18%), by 1.12 eV at most, and only a higher one for 25. It found one for 1 of the 2 that had none.", "In 14 random cases with no spin in the narrower cells, VASP's r²SCAN+rVV10 gave the saddles' heights over their two ends within 0.008 eV of this program's on average (1.0% of their mean size), and 0.04 eV at worst."], "outcome": "The top is a saddle that was converged on DFT's forces, with a negative curvature along its mode. DFT relaxations from its two sides gave the structures before and after it. Those could stop at 0.05 eV/Å, so either may be a shelf and no true minimum. The saddle's mode hardly changes the reacting Cu–Cl distance, so it's mainly another motion, such as a turn, a slide or an approach to the slab.", "top_above_the_reactants_eV": {"covered": {"rev-vdW-DF2": 0.68, "r²SCAN+rVV10": 0.85, "optB88-vdW": 0.63, "RPBE": 0.83, "range": "0.22 eV, 29% of their mean size (0.22 eV without RPBE)"}}, "top_above_the_free_molecule_eV": {"covered": {"rev-vdW-DF2": -2.98, "r²SCAN+rVV10": -3.53, "optB88-vdW": -2.98, "RPBE": -1.96, "range": "1.57 eV, 55% of their mean size (0.55 eV without RPBE)", "signs": "agree"}}, "top_above_the_products_eV": {"covered": {"rev-vdW-DF2": 0.71, "r²SCAN+rVV10": 1.14, "optB88-vdW": 0.6, "RPBE": 0.84, "range": "0.54 eV, 66% of their mean size (0.54 eV without RPBE)"}}, "reaction_energy_eV": {"covered": {"rev-vdW-DF2": -0.02, "r²SCAN+rVV10": -0.29, "optB88-vdW": 0.02, "RPBE": -0.01, "range": "0.31 eV, of values near zero (0.31 eV without RPBE)", "signs": "too near zero to tell"}}, "entrance": "PET-MAD pressed the molecule through the layer onto the slab and lifted it off in several ways, and DFT relaxed only the highest point of the lowest one or two, with the height of its centre held and springs that keep its bonds from stretching far, which can raise it. A point whose layer then moved by over 0.8 Å is passed over, so the easiest way in may be lower. It lay 2.3 Å from the slab, and at -1.32 eV against the free molecule in rev-vdW-DF2. So no clear barrier over the gas was seen, but the potential may hide one further in. In rev-vdW-DF2 it takes 1.2 eV/Å to hold it there, so it's on a steep slope, and the top lies elsewhere.", "rates": {"about": "By transition-state theory, at kT/h over the highest in free energy of the top and the two sides, with no tunnelling, diffusion or count of equivalent paths. Where two fragments meet, a constant is per site, and is to be multiplied by both coverages. The adsorbate's atoms vibrate harmonically on a rigid slab, with imaginary modes and those under 50 cm⁻¹ raised to that, which understates the entropy of what is loosely bound. They leave out the layer's own vibrations and the entropy of its arrangements.", "°C": [200, 300, 400], "forward": {"rev-vdW-DF2_zero_point_change_to_the_top_eV": 0.0, "rev-vdW-DF2_prefactor_over_the_top_at_300_°C_per_s": "1.7e+12", "log10_rate_constant_per_s": {"rev-vdW-DF2": [5.0, 6.2, 7.1], "r²SCAN+rVV10": [3.2, 4.8, 5.9], "optB88-vdW": [5.6, 6.7, 7.6], "RPBE": [3.4, 4.9, 6.0], "range": [2.4, 1.9, 1.7], "range_without_RPBE": [2.4, 1.9, 1.7]}}, "backward": {"rev-vdW-DF2_zero_point_change_to_the_top_eV": -0.01, "rev-vdW-DF2_prefactor_over_the_top_at_300_°C_per_s": "2.2e+12", "log10_rate_constant_per_s": {"rev-vdW-DF2": [4.9, 6.2, 7.1], "r²SCAN+rVV10": [0.2, 2.4, 3.9], "optB88-vdW": [6.0, 7.1, 7.9], "RPBE": [3.5, 5.0, 6.1], "range": [5.8, 4.7, 4.0], "range_without_RPBE": [5.8, 4.7, 4.0]}}, "from_the_gas": {"about": "Of an ideal gas that is trapped at every collision, and then either leaves or takes this step, on 15 sites a nm². It assumes a free way to where the path begins, which may be a ready hole in the layer, so the real chance may be orders of magnitude lower.", "collisions_per_site_and_s_at_10_Pa": [8100.0, 7400.0, 6800.0], "log10_chance_per_collision_if_the_way_in_is_free": {"rev-vdW-DF2": [0.0, 0.0, 0.0], "r²SCAN+rVV10": [0.0, 0.0, 0.0], "optB88-vdW": [0.0, 0.0, 0.0], "RPBE": [0.0, 0.0, 0.0], "range": [0.0, 0.0, 0.0], "range_without_RPBE": [0.0, 0.0, 0.0]}}}, "in_rev-vdW-DF2": {"apart": {"CuCl*": "Cu to 4 Al and 1 Cu; Cl to 1 Al; Cu to a spectator's H (×3)", "Cu*": "Cu to 4 Al and 1 Cu; Cu to a spectator's H (×3)", "Cl*": "Cl to 1 Al"}, "along_the_path": {"before": {"eV_against_the_top_on_the_structures_mesh": -0.37, "parting_Cu1–Cl2_Å": 2.36, "bonded": "Cu to 4 Al and 1 Cu; Cl to 1 Al; Cu to a spectator's H (×2)"}, "top": {"eV_against_the_top_on_the_structures_mesh": 0.0, "parting_Cu1–Cl2_Å": 3.27, "bonded": "Cu to 4 Al and 1 Cu; Cl to 2 Al; Cu to a spectator's H (×2)"}, "after": {"eV_against_the_top_on_the_structures_mesh": 0.0, "parting_Cu1–Cl2_Å": 3.37, "bonded": "Cu to 4 Al and 1 Cu; Cl to 2 Al; Cu to a spectator's H (×2)"}}, "at_the_top": {"bonds_to_the_slab_Å": {"Cu1–Al(s)": [2.44, 2.51, 2.52, 2.6], "Cu1–Cu(s)": [2.48], "Cl2–Al(s)": [2.31, 2.48]}, "bader_charge_e": -1.19, "bader_charges_e": {"Cu1": -0.37, "Cl2": -0.82}, "work_function_eV": {"the_layer_alone": 5.97, "with_it": 5.42}, "wavenumbers_cm-1": "94 133 154 178 190 247", "to_the_nearest_spectators_Å": ["Cu1–H(l) 1.68", "Cu1–H(l) 1.69", "Cl2–H(l) 2.79"], "structure_Å": "Cu1 0.00 0.00 1.06; Cl2 -2.67 1.68 1.94; Cu(s) -0.16 0.11 -1.41; Al(s) -1.91 -1.21 -0.05; Al(s) -1.44 1.87 0.00; Al(s) 1.08 -1.84 -0.11; Al(s) 1.78 1.32 -0.12; Al(s) -4.34 1.08 0.21; H(l) 1.03 1.26 1.46; H(l) 0.99 -1.30 1.51; H(l) -3.09 0.05 -0.29"}}, "notes": ["On the clean face's lowest proposed path DFT found no saddle, as it only falls towards the products, so there is no top to compare."], "doubts": ["Some of these results are doubtful; see the notes after them."], "notes_on_the_results": {"doubts": ["Cu* on the clean face moves distant atoms of the slab by up to 0.63 Å, so its energy may include a change of the face itself.", "Cl*, with the layer, moves an atom of the slab by about 1.36 Å, so it doesn't simply lie on the face as that was cut.", "On a rigid slab the saddle has no imaginary mode, so its lowest one is left out of the rates.", "The top, with the layer, moves an atom of the slab by about 0.86 Å, so it doesn't simply lie on the face as that was cut."]}, "run_times": ["a search for a fragment's layers with the learned potential PET-MAD (123 atoms): 1,637 s on 16 vCPUs (AMD EPYC).", "anneals by molecular dynamics, and relaxations with a learned potential, and not DFT (116 atoms): 111 s on one shared H100.", "relaxations with a learned potential, and not DFT (116 atoms): 1 s on one shared H100.", "rev-vdW-DF2 relaxation of a slab in our DFT code, 5 runs (116 atoms): 55 to 370 s each on 16 vCPUs (AMD EPYC, Intel Xeon).", "rev-vdW-DF2 single point on a slab in our DFT code, with a search for lower electronic states, 3 runs (116 to 118 atoms): 59 to 195 s each on 16 vCPUs (AMD EPYC, Intel Xeon).", "a search for a fragment's poses with the learned potential PET-MAD (90 atoms): 260 s on 16 vCPUs (AMD EPYC).", "a search for a step's saddles with the learned potential PET-MAD, 2 runs (90 to 118 atoms): 930 to 2,422 s each on 16 vCPUs (AMD EPYC, Intel Xeon).", "a search for a fragment's poses among spectators with the learned potential PET-MAD (118 atoms): 1,334 s on 16 vCPUs (Intel Xeon).", "rev-vdW-DF2 search for a saddle and its ends in our DFT code, with the learned potential PET-MAD choosing the steps (118 atoms): 391 s on 32 vCPUs (AMD EPYC).", "r²SCAN+rVV10 single point on a slab in our DFT code, with a search for lower electronic states, 2 runs (116 to 118 atoms): 101 to 390 s each on 16 vCPUs (AMD EPYC, Intel Xeon).", "optB88-vdW single point on a slab in our DFT code, with a search for lower electronic states, 2 runs (116 to 118 atoms): 28 to 94 s each on 16 vCPUs (AMD EPYC, Intel Xeon).", "RPBE single point on a slab in our DFT code, with a search for lower electronic states, 2 runs (116 to 118 atoms): 27 to 68 s each on 16 vCPUs (AMD EPYC, Intel Xeon).", "rev-vdW-DF2 force constants of an adsorbate by finite differences in our DFT code (118 atoms): 338 s on 16 vCPUs (AMD EPYC)."]}